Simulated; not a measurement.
{"formula": "Mn4O7F", "space_group": "P2_1", "property": "relaxed structure and formation energy", "method": {"name": "r²SCAN+U (U = 1.7 eV on Mn)", "program": "dft", "known_error": "On oxides and halides with a U in our tests, it missed measured formation enthalpies by 0.03 eV per atom and volumes by 1% on average. Its competing phases and elements may have used any of our builds. Put on one zero, their energies agreed within 0.13 meV per atom in nine of ten, but about one magnetic run in fifty ended in another state."}, "notes": ["A learned potential took the relaxation's first steps, and DFT finished it. No distortion of lower symmetry was looked for, except any that an order of spins or orbitals brings, so the crystal may be unstable against one.", "The hull is built from a list of measured and predicted phases of these elements, in the same method. Most of those were relaxed by a learned potential and then loosely by DFT, which in a few left the potential's cell as it was.", "The energies of the metals with a U, and of O₂, F₂ and Cl₂, each have a shift that is fitted to measured formation enthalpies.", "In our tests on fluorides of Cr and Co, the method favoured the metal's higher valence by about 0.2 eV per metal atom, which bears on the energy above the hull.", "A label such as Mn1 counts that element's sites, in the structure's order.", "The formation energy is relative to Mn's fitted energy, O₂'s fitted energy and F₂'s fitted energy.", "r²SCAN+U can choose the wrong magnetic order, or give one to a crystal that really has none."], "caution": "Some of these results are doubtful; see the notes after them.", "structure": {"cell": {"a": 6.864, "b": 4.86, "c": 7.039, "beta": 101.6}, "sites": [["Mn", "2a", 0.173, 0, 0.0635], ["Mn", "2a", 0.1765, 0.0384, 0.5674], ["Mn", "2a", 0.3226, 0.5425, 0.4341], ["Mn", "2a", 0.3281, 0.5172, 0.9111], ["O", "2a", 0.0756, 0.6807, 0.941], ["O", "2a", 0.0767, 0.3685, 0.4401], ["O", "2a", 0.1907, 0.1835, 0.8265], ["O", "2a", 0.1901, 0.8614, 0.3246], ["O", "2a", 0.3093, 0.714, 0.6612], ["O", "2a", 0.4201, 0.8378, 0.0578], ["O", "2a", 0.4233, 0.2127, 0.5638], ["F", "2a", 0.3087, 0.3351, 0.185]], "relaxed_in": "r²SCAN+U (U = 1.7 eV on Mn)", "before_relaxation": {"source": "a calculated one from the Materials Project", "space_group": "P2_1", "cell": {"a": 7, "b": 4.963, "c": 7.179, "beta": 101.76}, "sites": [["Mn", "2a", 0.1723, 0, 0.0671], ["Mn", "2a", 0.1759, 0.0334, 0.5699], ["Mn", "2a", 0.324, 0.5358, 0.436], ["Mn", "2a", 0.3281, 0.5172, 0.9129], ["O", "2a", 0.0771, 0.6774, 0.9404], ["O", "2a", 0.0778, 0.3611, 0.4386], ["O", "2a", 0.1901, 0.1855, 0.8282], ["O", "2a", 0.1907, 0.8552, 0.3289], ["O", "2a", 0.3097, 0.7071, 0.6659], ["O", "2a", 0.4212, 0.8379, 0.058], ["O", "2a", 0.4233, 0.2064, 0.565], ["F", "2a", 0.31, 0.3406, 0.1835]]}}, "values": {"formation_energy_eV_per_atom": -1.924, "energy_above_hull_meV_per_atom": 51, "band_gap_eV": 0.0, "states_at_fermi_level_per_eV_per_atom": 0.05, "unenhanced_sommerfeld_coefficient_mJ_per_K2_per_mol_of_atoms": 0.11, "density_g_per_cm3": 5.06, "volume_Å3_per_atom": 9.58, "magnetic_order": "ferromagnetic", "kind_of_order_is_decided_in_this_method": false, "net_moment_μB_per_formula_unit": 13.0, "dimensions_of_bonding": 3, "is_polar": true, "nearest_neighbours_Å": {"Mn–O": 1.82, "Mn–F": 1.98}, "neighbours": {"Mn1 and Mn3": "5 O at 1.82 to 1.94 Å and 1 F at 1.98 to 2.01 Å [MnO₅F octahedron, angles 82 to 98°]", "Mn2": "6 O at 1.87 to 1.94 Å [MnO₆ octahedron, angles 80 to 96°]", "Mn4": "5 O (3 at 1.91, 1 at 1.96 and 1 at 1.98 Å) and 1 F at 2.15 Å [MnO₅F octahedron, angles 79 to 103°]", "O1, O2, O3, O4, O6 and O7": "3 Mn at 1.83 to 1.96 Å", "O5": "3 Mn (1 at 1.82, 1 at 1.87 and 1 at 1.98 Å)", "F": "3 Mn (1 at 1.98, 1 at 2.01 and 1 at 2.15 Å)"}, "shortest_distances_of_other_pairs_Å": {"Mn–Mn": 2.84}, "lowest_mixture_of_other_formulas": [{"formula": "MnO2", "space_group": "P4_2/mnm", "share_of_atoms": 0.875, "formation_energy_eV_per_atom": -1.836, "structure_is_from": "the Materials Project"}, {"formula": "MnF2", "space_group": "P4_2/mnm", "share_of_atoms": 0.125, "formation_energy_eV_per_atom": -2.953, "structure_is_from": "the Materials Project"}], "energy_above_that_mixture_meV_per_atom": 51}, "notes_on_the_results": {"notes": ["The states at the Fermi level are averaged over about 0.1 eV. Its bands overlap so little that this average may be what gives it most of them, so they and the Sommerfeld coefficient are only rough.", "Through their 5 O and 1 F, Mn1, Mn3 and Mn4 each share edges with 2 Mn, and corners with 8 Mn (Mn–O/F–Mn 122 to 136°). Through its 6 O, Mn2 shares edges with 2 Mn, and corners with 8 Mn (Mn–O–Mn 122 to 133°).", "Another structure of this formula, one from the Materials Project in space group P1, lies 3 meV per atom above the crystal, which counts as a tie, and has nearly the same volume.", "The magnetic order is undecided, since the lowest states are too close to rank with confidence.", "Occupations of the d shells' natural orbitals, out of 1 for each spin, with U = 1.7 eV on Mn: Mn1, majority 0.99 × 3, 0.55, 0.52 and minority 0.29, 0.27, 0.13, 0.12, 0.09; Mn2, majority 0.99 × 2, 0.98, 0.53, 0.52 and minority 0.30, 0.28, 0.13, 0.11, 0.10; Mn3, majority 0.99 × 3, 0.56, 0.51 and minority 0.31, 0.27, 0.12, 0.11, 0.10; Mn4, majority 0.99 × 2, 0.98, 0.88, 0.49 and minority 0.25, 0.15, 0.09, 0.07 × 2.", "The electrons with a U may settle in several states, and this is the lowest that a search found in this cell.", "It has no gap, as the valence and conduction bands overlap, by at least 0.16 eV.", "The crystal comes out as a metal with its U, which suits insulators: a U favours moments, and an order of charges or orbitals that would open a gap can be missed."]}, "run_times": {"relaxation_and_ground_state": ["The learned potential PET-OMat, first guess at the structure, which DFT may not use (24 atoms): 8 s on 4 vCPUs (AMD EPYC).", "r²SCAN+U single point, 58 runs (spin-polarised): from 15 s (24 atoms, 80 k-points, light settings) to 2.6 min (24 atoms, 392 k-points) on 16 vCPUs, summing to 38 min.", "r²SCAN+U single point, 6 runs (24 atoms, 24 k-points, spin-polarised, light settings): 30 to 40 s each on 4 vCPUs (Intel Xeon), summing to 3.6 min.", "r²SCAN+U search for the lowest filling of the orbitals, 2 runs (24 atoms, 12 k-points, spin-polarised, light settings): 44 to 68 s each on 4 vCPUs (Intel Xeon).", "r²SCAN+U relaxation, 7 runs (spin-polarised): from 51 s (24 atoms, 80 k-points, 6 steps) to 3.0 min (24 atoms, 168 k-points, 8 steps) on 16 vCPUs (Intel Xeon), summing to 12 min.", "r²SCAN+U single point with band energies, 3 runs (24 atoms, 392 k-points, spin-polarised): from 98 s (bands at 15 k-points) to 3.3 min (bands at 274 k-points) on 16 vCPUs (Intel Xeon), summing to 6.6 min.", "Together these used 15 vCPU-hours."]}}